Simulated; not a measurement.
{"formula": "C13H10N2O4", "space_group": "P-1", "property": "Bader charges", "method": {"name": "r²SCAN+rVV10, with Bader's analysis of the density", "program": "our DFT code", "known_error": "In our tests on over 100 crystals, our DFT code's and VASP's mean charges of an element differed by 0.01 e in the median, and by about 0.3 e at most, in perchlorates, where our DFT code's match a calculation with all the electrons."}, "notes": ["Sites are numbered by element in the order of the structure's list, and are given only where an element's atoms differ by 0.05 e or more.", "A Bader charge is not an oxidation state: in a salt it's usually smaller, and in an alloy it also counts how the atoms share the space.", "Our own script averages the atoms' charges, and gives any maximum of the density on a bond between two like atoms of a non-metal or metalloid to those atoms.", "The remaining notes are on the crystal's structure and ground state.", "In a crystal of molecules, the gap in r²SCAN+rVV10 was typically 35 to 45% narrower than by G₀W₀ in our tests."], "structure": {"cell": {"a": 7.515, "b": 8.141, "c": 9.144, "alpha": 102.4, "beta": 92.67, "gamma": 96.05}, "sites": [["C", "2i", 0.0079, 0.3807, 0.1311], ["C", "2i", 0.0741, 0.7452, 0.9878], ["C", "2i", 0.0955, 0.5151, 0.7783], ["C", "2i", 0.2425, 0.0076, 0.5539], ["C", "2i", 0.2468, 0.8496, 0.5858], ["C", "2i", 0.2614, 0.7736, 0.0194], ["C", "2i", 0.2831, 0.0324, 0.4125], ["C", "2i", 0.2803, 0.5359, 0.8094], ["C", "2i", 0.2888, 0.7164, 0.4747], ["C", "2i", 0.3237, 0.9008, 0.2973], ["C", "2i", 0.3246, 0.7427, 0.3335], ["C", "2i", 0.361, 0.9144, 0.1391], ["C", "2i", 0.3607, 0.6625, 0.9279], ["H", "2i", 0.0331, 0.4192, 0.6838], ["H", "2i", 0.152, 0.3921, 0.152], ["H", "2i", 0.2102, 0.1133, 0.6381], ["H", "2i", 0.2166, 0.8313, 0.6961], ["H", "2i", 0.2906, 0.5909, 0.4967], ["H", "2i", 0.3316, 0.0357, 0.1191], ["H", "2i", 0.3523, 0.6369, 0.2464], ["H", "2i", 0.3626, 0.4544, 0.7392], ["H", "2i", 0.5048, 0.9097, 0.1274], ["H", "2i", 0.5052, 0.6791, 0.9493], ["O", "2i", 0.0172, 0.982, 0.1621], ["O", "2i", 0.1808, 0.2942, 0.4697], ["O", "2i", 0.2075, 0.2017, 0.9366], ["O", "2i", 0.3689, 0.2537, 0.2976], ["N", "2i", 0.046, 0.1516, 0.9233], ["N", "2i", 0.2767, 0.2042, 0.3908]], "relaxed_in": "r²SCAN+rVV10", "starting_structure": "a measured one from the Crystallography Open Database"}, "values": {"mean_charges_e": {"C": 0.03, "H": 0.09, "O": -0.5, "N": 0.35}, "charges_of_unlike_sites_e": {"C1": 0.0, "C2": 0.23, "C3": 0.0, "C4": 0.0, "C5": 0.01, "C6": 0.01, "C7": 0.24, "C8": -0.02, "C9": -0.03, "C10": 0.03, "C11": -0.04, "C12": 0.04, "C13": -0.02, "H1": 0.1, "H2": 0.11, "H3": 0.1, "H4": 0.09, "H5": 0.1, "H6": 0.1, "H7": 0.05, "H8": 0.07, "H9": 0.06, "H10": 0.09}, "mean_basin_volumes_Å3": {"C": 10.2, "H": 6.1, "O": 15.5, "N": 7.0}}, "ground_state": {"method": "r²SCAN+rVV10", "program": "our DFT code", "energy_above_hull_meV_per_atom": 443, "magnetic_order": "none"}, "notes_on_the_results": {"notes": ["The remaining notes are on the crystal's structure and ground state.", "Its volume ends 7% smaller than in the measured structure from which it began. The calculation leaves out thermal and zero-point expansion."]}, "run_times": {"this_property": ["Our DFT code, r²SCAN+rVV10 single point with Bader charges (58 atoms, 75 k-points): 28 s on 16 vCPUs (AMD EPYC)."]}}